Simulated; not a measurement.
{"series": "Ions by the loss of F from fluorinated ethers with three to five carbons, in the gas", "what_changes": "the molecule", "about": "These values are gathered from the members' own records, and the series may have further members that aren't given here. A pair of members is compared in the methods that have both. The methods disagree on it if two put it in opposite orders, each by more than any stated margin, and it's otherwise too close to tell if one is within that margin. Signs are counted likewise. A percentage is null where the mean size is within the margin. Agreement between methods doesn't show that they're right.", "quantities": [{"quantity": "the threshold at 0 K of dissociative attachment, with the electron on what is lost, in eV", "methods_and_checks": ["A threshold is the least energy that an electron has to bring for the parts at rest, with no barrier or resonance calculated, and a negative one means that the step gives out energy. Single points in PySCF, in a triple-zeta basis with diffuse functions (quadruple zeta for CCSD(T)), on ωB97X-D3(BJ) structures, with a shared spin–orbit shift and, unless the value is vertical, zero-point energy. A member may never have been made. Each ion has the lowest form that any start reached. Other isomers weren't searched for, and may lie lower. Thresholds of attachment aren't checked against measurements."], "members": [{"member": "e⁻ + CF3OCF=CF2 → CF2OCFCF2 + F⁻", "ωB97M-V": 2.16, "PBE0-D3(BJ)": 2.07, "r²SCAN-D4": 2.02, "B2GP-PLYP-D3(BJ)": 1.97, "CCSD(T)": 2.12}, {"member": "e⁻ + CF3OCF=CF2 → CF3OCCF2 + F⁻", "ωB97M-V": 1.98, "PBE0-D3(BJ)": 1.94, "r²SCAN-D4": 1.84, "B2GP-PLYP-D3(BJ)": 1.84, "CCSD(T)": 1.89}, {"member": "e⁻ + CF3OCF=CF2 → CF3OCFCF + F⁻", "ωB97M-V": 2.2, "PBE0-D3(BJ)": 2.16, "r²SCAN-D4": 2.05, "B2GP-PLYP-D3(BJ)": 2.05, "CCSD(T)": 2.1}, {"member": "e⁻ + c-C3F6O → C3F5O (SMILES FC(F)(F)[C]1OC1(F)F) + F⁻", "ωB97M-V": 1.75, "PBE0-D3(BJ)": 1.7, "r²SCAN-D4": 1.64, "B2GP-PLYP-D3(BJ)": 1.59, "CCSD(T)": 1.71}, {"member": "e⁻ + c-C4F8O → C4F7O (SMILES F[C]1OC(F)(F)C(F)(F)C1(F)F) + F⁻", "ωB97M-V": 1.88, "PBE0-D3(BJ)": 1.79, "r²SCAN-D4": 1.76, "B2GP-PLYP-D3(BJ)": 1.72}, {"member": "e⁻ + n-C3F7OCH3 → CH3OCF2CFCF3 + F⁻", "ωB97M-V": 1.67, "PBE0-D3(BJ)": 1.58, "r²SCAN-D4": 1.55, "B2GP-PLYP-D3(BJ)": 1.54}, {"member": "e⁻ + n-C3F7OCH3 → CH3OCFCF2CF3 + F⁻", "ωB97M-V": 1.84, "PBE0-D3(BJ)": 1.75, "r²SCAN-D4": 1.72, "B2GP-PLYP-D3(BJ)": 1.68}, {"member": "e⁻ + i-C3F7OCH3 → CH3OC(CF3)2 + F⁻", "ωB97M-V": 1.39, "PBE0-D3(BJ)": 1.31, "r²SCAN-D4": 1.29, "B2GP-PLYP-D3(BJ)": 1.27}, {"member": "e⁻ + CF3CH2OCF2CHF2 → CHF2CFOCH2CF3 + F⁻", "ωB97M-V": 1.93, "PBE0-D3(BJ)": 1.84, "r²SCAN-D4": 1.8, "B2GP-PLYP-D3(BJ)": 1.77}, {"member": "e⁻ + n-C3F7OCF=CF2 → CF3CF2CFOCFCF2 + F⁻", "ωB97M-V": 1.86, "PBE0-D3(BJ)": 1.75, "r²SCAN-D4": 1.73, "B2GP-PLYP-D3(BJ)": 1.69}, {"member": "e⁻ + n-C3F7OCF=CF2 → CF3CFCF2OCFCF2 + F⁻", "ωB97M-V": 1.66, "PBE0-D3(BJ)": 1.57, "r²SCAN-D4": 1.54, "B2GP-PLYP-D3(BJ)": 1.53}], "agreement": {"margin": 0.05, "all methods": {"on_each_member's_sign": {"agree": 11, "disagree": 0}, "on_each_pair's_order": {"agree": 45, "disagree": 0, "too_close_to_tell": 10}}, "PBE0-D3(BJ) against ωB97M-V": {"on_each_member's_sign": {"agree": 11, "disagree": 0}, "on_each_pair's_order": {"agree": 46, "disagree": 0, "too_close_to_tell": 9}, "mean_difference": -0.0782, "mean_absolute_difference_as_percent_of_the_mean_size": 4.2, "mean_absolute_difference_in_changes_between_members_as_percent_of_their_mean_size": 9.3}, "r²SCAN-D4 against ωB97M-V": {"on_each_member's_sign": {"agree": 11, "disagree": 0}, "on_each_pair's_order": {"agree": 48, "disagree": 0, "too_close_to_tell": 7}, "mean_difference": -0.125, "mean_absolute_difference_as_percent_of_the_mean_size": 6.8, "mean_absolute_difference_in_changes_between_members_as_percent_of_their_mean_size": 6.2}, "B2GP-PLYP-D3(BJ) against ωB97M-V": {"on_each_member's_sign": {"agree": 11, "disagree": 0}, "on_each_pair's_order": {"agree": 47, "disagree": 0, "too_close_to_tell": 8}, "mean_difference": -0.152, "mean_absolute_difference_as_percent_of_the_mean_size": 8.2, "mean_absolute_difference_in_changes_between_members_as_percent_of_their_mean_size": 8.8}, "CCSD(T) against ωB97M-V": {"on_each_member's_sign": {"agree": 4, "disagree": 0}, "on_each_pair's_order": {"agree": 5, "disagree": 0, "too_close_to_tell": 1}, "mean_difference": -0.0675, "mean_absolute_difference_as_percent_of_the_mean_size": 3.3, "mean_absolute_difference_in_changes_between_members_as_percent_of_their_mean_size": 15.0}}}, {"quantity": "the threshold at 0 K of dissociative ionisation, in eV", "methods_and_checks": ["A threshold is the least energy that an electron has to bring for the parts at rest, with no barrier or resonance calculated, and a negative one means that the step gives out energy. Single points in PySCF, in a triple-zeta basis with diffuse functions (quadruple zeta for CCSD(T)), on ωB97X-D3(BJ) structures, with a shared spin–orbit shift and, unless the value is vertical, zero-point energy. A member may never have been made. Each ion has the lowest form that any start reached. Other isomers weren't searched for, and may lie lower. The check that follows covers only the members that are marked as within it. On 16 measured thresholds of dissociative ionisation (of halomethanes, three hydrides and three carbonyls), ωB97M-V is off by a mean of 0.25 eV (2.1%), which passes the limit of 3% that was set beforehand, as do its trends."], "members": [{"member": "e⁻ + CF3OCF=CF2 → CF2OCFCF2⁺ + F + 2 e⁻", "note": "It's within the check.", "ωB97M-V": 13.41, "PBE0-D3(BJ)": 13.25, "r²SCAN-D4": 13.25, "B2GP-PLYP-D3(BJ)": 13.35, "CCSD(T)": 13.53}, {"member": "e⁻ + CF3OCF=CF2 → CF3OCCF2⁺ + F + 2 e⁻", "note": "It's within the check.", "ωB97M-V": 14.14, "PBE0-D3(BJ)": 14.09, "B2GP-PLYP-D3(BJ)": 14.11, "CCSD(T)": 14.21}, {"member": "e⁻ + CF3OCF=CF2 → CF3OCFCF⁺ + F + 2 e⁻", "note": "It's within the check. The singlet of CF3OCFCF⁺ lies too close to its triplet to be sure of its spin.", "ωB97M-V": 14.95, "PBE0-D3(BJ)": 14.73, "r²SCAN-D4": 14.53, "B2GP-PLYP-D3(BJ)": 14.86, "CCSD(T)": 15.08}, {"member": "e⁻ + c-C3F6O → C3F5O⁺ (from the SMILES FC(F)(F)[C]1OC1(F)F) (rearranged) + F + 2 e⁻", "note": "C3F5O⁺ (from the SMILES FC(F)(F)[C]1OC1(F)F) has 1 stretched or broken O–C bond (2.35 Å). So this value isn't comparable with an intact ion's.", "ωB97M-V": 13.4, "PBE0-D3(BJ)": 13.48, "r²SCAN-D4": 13.43, "B2GP-PLYP-D3(BJ)": 13.29, "CCSD(T)": 13.4}, {"member": "e⁻ + c-C4F8O → C4F7O⁺ (from the SMILES F[C]1OC(F)(F)C(F)(F)C1(F)F) + F + 2 e⁻", "note": "It's within the check.", "ωB97M-V": 13.41, "PBE0-D3(BJ)": 13.32, "r²SCAN-D4": 13.32, "B2GP-PLYP-D3(BJ)": 13.36}, {"member": "e⁻ + n-C3F7OCH3 → CH3OCF2CFCF3⁺ (rearranged) + F + 2 e⁻", "note": "CH3OCF2CFCF3⁺ has 1 stretched or broken C–F bond (2.33 Å) and 1 new F–C contact at a bonding distance (1.33 Å). So this value isn't comparable with an intact ion's.", "ωB97M-V": 12.54, "PBE0-D3(BJ)": 12.45, "r²SCAN-D4": 12.51, "B2GP-PLYP-D3(BJ)": 12.47}, {"member": "e⁻ + n-C3F7OCH3 → CH3OCFCF2CF3⁺ + F + 2 e⁻", "note": "It's within the check.", "ωB97M-V": 12.54, "PBE0-D3(BJ)": 12.46, "r²SCAN-D4": 12.51, "B2GP-PLYP-D3(BJ)": 12.47}, {"member": "e⁻ + i-C3F7OCH3 → CH3OC(CF3)2⁺ + F + 2 e⁻", "note": "It's within the check.", "ωB97M-V": 12.83, "PBE0-D3(BJ)": 12.74, "r²SCAN-D4": 12.79, "B2GP-PLYP-D3(BJ)": 12.75}, {"member": "e⁻ + CF3CH2OCF2CHF2 → CHF2CFOCH2CF3⁺ + F + 2 e⁻", "note": "It's within the check.", "ωB97M-V": 12.76, "PBE0-D3(BJ)": 12.68, "r²SCAN-D4": 12.72, "B2GP-PLYP-D3(BJ)": 12.7}, {"member": "e⁻ + n-C3F7OCF=CF2 → CF3CF2CFOCFCF2⁺ + F + 2 e⁻", "note": "It's within the check.", "ωB97M-V": 13.23, "PBE0-D3(BJ)": 12.99, "r²SCAN-D4": 12.96, "B2GP-PLYP-D3(BJ)": 13.13}, {"member": "e⁻ + n-C3F7OCF=CF2 → CF3CFCF2OCFCF2⁺ (rearranged) + F + 2 e⁻", "note": "CF3CFCF2OCFCF2⁺ has 1 stretched or broken C–O bond (2.41 Å) and 1 new C–O contact at a bonding distance (1.37 Å). So this value isn't comparable with an intact ion's. The methods disagree on the spin of CF3CFCF2OCFCF2⁺: the triplet is lower in r²SCAN-D4, by up to 0.08 eV. The relaxed CF3CFCF2OCFCF2⁺ is taken as the singlet in every method."}]}, {"quantity": "the threshold at 0 K of dissociative attachment, with the electron on what remains, in eV", "methods_and_checks": ["A threshold is the least energy that an electron has to bring for the parts at rest, with no barrier or resonance calculated, and a negative one means that the step gives out energy. Single points in PySCF, in a triple-zeta basis with diffuse functions (quadruple zeta for CCSD(T)), on ωB97X-D3(BJ) structures, with a shared spin–orbit shift and, unless the value is vertical, zero-point energy. A member may never have been made. Each ion has the lowest form that any start reached. Other isomers weren't searched for, and may lie lower. Thresholds of attachment aren't checked against measurements."], "members": [{"member": "e⁻ + CF3OCF=CF2 → CF2OCFCF2⁻ + F", "ωB97M-V": 3.25, "PBE0-D3(BJ)": 3.36, "r²SCAN-D4": 3.34, "B2GP-PLYP-D3(BJ)": 3.22, "CCSD(T)": 3.24}, {"member": "e⁻ + CF3OCF=CF2 → CF3OCCF2⁻ + F", "ωB97M-V": 2.48, "PBE0-D3(BJ)": 2.61, "r²SCAN-D4": 2.59, "B2GP-PLYP-D3(BJ)": 2.44, "CCSD(T)": 2.42}, {"member": "e⁻ + CF3OCF=CF2 → CF3OCFCF⁻ + F", "ωB97M-V": 2.79, "PBE0-D3(BJ)": 2.95, "r²SCAN-D4": 2.93, "B2GP-PLYP-D3(BJ)": 2.78, "CCSD(T)": 2.76}, {"member": "e⁻ + c-C3F6O → C3F5O⁻ (from the SMILES FC(F)(F)[C]1OC1(F)F) + F", "ωB97M-V": 2.42, "PBE0-D3(BJ)": 2.52, "r²SCAN-D4": 2.48, "B2GP-PLYP-D3(BJ)": 2.35, "CCSD(T)": 2.37}, {"member": "e⁻ + c-C4F8O → C4F7O⁻ (from the SMILES F[C]1OC(F)(F)C(F)(F)C1(F)F) + F", "ωB97M-V": 2.88, "PBE0-D3(BJ)": 2.99, "r²SCAN-D4": 2.98, "B2GP-PLYP-D3(BJ)": 2.85}, {"member": "e⁻ + n-C3F7OCH3 → CH3OCF2CFCF3⁻ + F", "ωB97M-V": 2.73, "PBE0-D3(BJ)": 2.75, "r²SCAN-D4": 2.78, "B2GP-PLYP-D3(BJ)": 2.71}, {"member": "e⁻ + n-C3F7OCH3 → CH3OCFCF2CF3⁻ + F", "ωB97M-V": 3.54, "PBE0-D3(BJ)": 3.6, "r²SCAN-D4": 3.62, "B2GP-PLYP-D3(BJ)": 3.53}, {"member": "e⁻ + i-C3F7OCH3 → CH3OC(CF3)2⁻ + F", "ωB97M-V": 2.52, "PBE0-D3(BJ)": 2.5, "r²SCAN-D4": 2.55, "B2GP-PLYP-D3(BJ)": 2.47}, {"member": "e⁻ + CF3CH2OCF2CHF2 → CHF2CFOCH2CF3⁻ (as loosely held pieces) + F", "note": "CHF2CFOCH2CF3⁻ has 1 stretched or broken O–C bond (3.15 Å), 1 stretched or broken C–F bond (4.61 Å) and 1 new C–F contact at a bonding distance (1.47 Å). Without the long bonds, its pieces are C2HF4O (Hirshfeld charge -0.89) and C2H2F2 (Hirshfeld charge -0.11). So this value isn't comparable with an intact ion's.", "ωB97M-V": 1.95, "PBE0-D3(BJ)": 1.96, "r²SCAN-D4": 1.88, "B2GP-PLYP-D3(BJ)": 1.8}, {"member": "e⁻ + n-C3F7OCF=CF2 → CF3CF2CFOCFCF2⁻ + F", "ωB97M-V": 2.74, "PBE0-D3(BJ)": 2.81, "r²SCAN-D4": 2.84, "B2GP-PLYP-D3(BJ)": 2.7}, {"member": "e⁻ + n-C3F7OCF=CF2 → CF3CFCF2OCFCF2⁻ (rearranged) + F", "note": "CF3CFCF2OCFCF2⁻ has 1 new C–C contact at a bonding distance (1.57 Å). So this value isn't comparable with an intact ion's.", "ωB97M-V": 1.34, "PBE0-D3(BJ)": 1.49, "r²SCAN-D4": 1.48, "B2GP-PLYP-D3(BJ)": 1.38}], "agreement": {"margin": 0.05, "all methods": {"on_each_member's_sign": {"agree": 11, "disagree": 0}, "on_each_pair's_order": {"agree": 49, "disagree": 0, "too_close_to_tell": 6}}, "PBE0-D3(BJ) against ωB97M-V": {"on_each_member's_sign": {"agree": 11, "disagree": 0}, "on_each_pair's_order": {"agree": 50, "disagree": 0, "too_close_to_tell": 5}, "mean_difference": 0.0818, "mean_absolute_difference_as_percent_of_the_mean_size": 3.3, "mean_absolute_difference_in_changes_between_members_as_percent_of_their_mean_size": 10.5}, "r²SCAN-D4 against ωB97M-V": {"on_each_member's_sign": {"agree": 11, "disagree": 0}, "on_each_pair's_order": {"agree": 51, "disagree": 0, "too_close_to_tell": 4}, "mean_difference": 0.0755, "mean_absolute_difference_as_percent_of_the_mean_size": 3.4, "mean_absolute_difference_in_changes_between_members_as_percent_of_their_mean_size": 9.6}, "B2GP-PLYP-D3(BJ) against ωB97M-V": {"on_each_member's_sign": {"agree": 11, "disagree": 0}, "on_each_pair's_order": {"agree": 52, "disagree": 0, "too_close_to_tell": 3}, "mean_difference": -0.0373, "mean_absolute_difference_as_percent_of_the_mean_size": 1.7, "mean_absolute_difference_in_changes_between_members_as_percent_of_their_mean_size": 7.4}, "CCSD(T) against ωB97M-V": {"on_each_member's_sign": {"agree": 4, "disagree": 0}, "on_each_pair's_order": {"agree": 5, "disagree": 0, "too_close_to_tell": 1}, "mean_difference": -0.0375, "mean_absolute_difference_as_percent_of_the_mean_size": 1.4, "mean_absolute_difference_in_changes_between_members_as_percent_of_their_mean_size": 6.1}}}]}